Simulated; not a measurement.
{"formula": "NiZnSb", "space_group": "F-43m", "property": "Mössbauer parameters", "of": {"nucleus": "121Sb"}, "method": {"name": "r²SCAN", "program": "dft", "known_error": "In our tests its isomer shifts missed 16 measured ones by 0.5 mm/s on average, and its quadrupole couplings missed 83 measured ones of various elements, three of them Sb's, by 10% in the median."}, "notes": ["The parameters are for atoms at rest.", "The isomer shift is against InSb, from the density at the nucleus by a straight line that is fitted to measured shifts. In our tests that line put InSb itself at +0.47 mm/s, and not at zero. How well it ranks similar crystals hasn't been tested.", "The values leave out spin–orbit coupling."], "values": {"sites": {"Sb": {"isomer_shift_mm_per_s": 1.34, "quadrupole_coupling_mm_per_s": 0}}}, "structure": {"cell": {"a": 5.882}, "sites": [["Ni", "4a", 0, 0, 0], ["Zn", "4c", 0.25, 0.25, 0.25], ["Sb", "4d", 0.75, 0.75, 0.75]], "relaxed_in": "r²SCAN", "starting_structure": "a calculated one from the Materials Project"}, "ground_state": {"method": "r²SCAN", "program": "dft", "energy_above_hull_meV_per_atom": 0, "magnetic_order": "none"}, "notes_on_the_results": {"notes": ["By Löwdin's projections, Sb's valence shell holds 1.73 s and 3.99 p electrons. These counts move charge from anions to cations, so they compare only between sites with like neighbours, and to about 0.03 electron. In a few test crystals an s electron was worth about −19 mm/s of shift, and a p electron +1."]}, "run_times": {"this_property": ["r²SCAN single point with electric field gradients, 2 runs (3 atoms): 7 s (20×20×20 k-mesh) and 14 s (27×27×27 k-mesh) on 4 vCPUs (AMD EPYC).", "r²SCAN single point (3 atoms, 16×16×16 k-mesh): 10 s on 4 vCPUs (Intel Xeon).", "Together these used 2.1 vCPU-minutes."]}}